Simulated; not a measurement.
{"formula": "Zn2FeCr3O8", "space_group": "R-3m", "property": "electric field gradients and quadrupole couplings", "method": {"name": "r²SCAN+U (U = 2.5 eV on Fe and 1 eV on Cr)", "program": "dft", "known_error": "In our tests on 74 crystals, none a known magnet or with a U, 83 quadrupole couplings lay typically 10% from the measured ones, but small ones can be far off, and in four salts with nearly degenerate d orbitals Fe's Mössbauer splittings were mostly 1.6 to 3 times too large."}, "notes": ["The gradients are for atoms at rest. Vzz is the tensor's principal value of largest size. A coupling is the size of eQVzz/h, for the isotope's tabulated quadrupole moment Q (Stone, IAEA, INDC(NDS)-0833, 2021). A site's number counts its element's sites in the structure's order.", "The remaining notes are on the crystal's structure and ground state.", "In our tests on oxides, the gap in r²SCAN with a U missed measured ones by 0.5 eV on average, and was about as often too wide as too narrow.", "r²SCAN+U can choose the wrong magnetic order, or give one to a crystal that really has none."], "caution": "Some of these results are doubtful; see the notes after them.", "values": {"sites": {"Zn": {"Vzz_1e21_V_per_m2": 0.2, "asymmetry": 0.8, "Vzz_axis": "at 48° to its shortest bond (to O)", "isotope": "67Zn", "quadrupole_coupling_size_MHz": 0.596, "highest_NQR_line_MHz": 0.163}, "Fe": {"Vzz_1e21_V_per_m2": -1.59, "asymmetry": 0.13}, "Cr": {"Vzz_1e21_V_per_m2": 0.74, "asymmetry": 0.6, "isotope": "53Cr", "quadrupole_coupling_size_MHz": 2.7, "highest_NQR_line_MHz": 1.43}, "O1": {"Vzz_1e21_V_per_m2": 2.22, "asymmetry": 0.03, "isotope": "17O", "quadrupole_coupling_size_MHz": 1.37, "highest_NQR_line_MHz": 0.412}, "O2": {"Vzz_1e21_V_per_m2": 2.4, "asymmetry": 0.53, "isotope": "17O", "quadrupole_coupling_size_MHz": 1.49, "highest_NQR_line_MHz": 0.425}}}, "structure": {"cell": {"a": 5.903, "c": 14.512}, "sites": [["Zn", "6c", 0, 0, 0.3755], ["Fe", "3a", 0, 0, 0], ["Cr", "9d", 0.5, 0, 0.5], ["O", "6c", 0, 0, 0.239], ["O", "18h", 0.1529, 0.8471, 0.0883]], "relaxed_in": "r²SCAN+U (U = 2.5 eV on Fe and 1 eV on Cr)", "starting_structure": "a calculated one from the Materials Project"}, "ground_state": {"method": "r²SCAN+U", "program": "dft", "energy_above_hull_meV_per_atom": 1, "magnetic_order": "antiferromagnetic"}, "notes_on_the_results": {"notes": ["The gradients are those of the magnetic state, whose order, uneven filling of the orbitals or slight distortion can give a site a gradient or an asymmetry that the structure's symmetry forbids. Where it makes a site's atoms differ, the largest is given. Vzz runs from +0.60 to +0.74 at Cr. An NQR line leaves out the hyperfine field of that order, which would split it.", "Where the asymmetry is near 1, Vzz's sign and axis say little.", "The remaining notes are on the crystal's structure and ground state.", "In its magnetic order, a distortion strains the crystal by up to 0.2% and shifts atoms by up to 0.01 Å, which is averaged out in the structure that is given."]}, "run_times": {"this_property": ["r²SCAN+U single point with electric field gradients (28 atoms, 150 k-points, spin-polarised): 87 s on 16 vCPUs (AMD EPYC)."]}}